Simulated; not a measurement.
{"formula": "La7PCl12", "space_group": "R-3", "property": "band gap", "method": {"name": "HSE06, without phonons or spin–orbit coupling, but for the values that name the coupling", "program": "dft", "known_error": "In our tests on 27 semiconductors to which it gave under 1 eV, HSE06 missed the measured gap by 0.2 eV on average."}, "notes": ["The change that spin–orbit coupling makes to the gap is from HSE06 made self-consistent with it.", "Coordinates of k are in the reciprocal axes of the conventional cell."], "structure": {"cell": {"a": 14.693, "c": 10.049}, "sites": [["La", "3a", 0, 0, 0], ["La", "18f", 0.0443, 0.1721, 0.343], ["P", "3b", 0, 0, 0.5], ["Cl", "18f", 0.0227, 0.5852, 0.165], ["Cl", "18f", 0.0458, 0.1778, 0.8398]], "relaxed_in": "r²SCAN+rVV10", "starting_structure": "a calculated one from the Alexandria database"}, "values": {"band_gap_eV": 0.26, "gap_type": "direct", "valence_top_at": "zone-boundary point k = (0.5, 0, 0.5)", "conduction_bottom_at": "zone-boundary point k = (0.5, 0, 0.5)", "least_direct_gap_eV": 0.26, "band_gap_with_spin_orbit_eV": 0.26, "least_direct_gap_with_spin_orbit_eV": 0.26}, "ground_state": {"method": "r²SCAN+rVV10", "program": "dft", "energy_above_hull_meV_per_atom": 54, "band_gap_eV": 0.13, "magnetic_order": "none"}, "run_times": {"this_property": ["HSE06 single point with band energies, 5 runs (20 atoms): from 26 s (3×3×3 k-mesh, bands at 3 k-points) to 1.7 min (3×3×3 k-mesh, bands at 9 k-points) on 16 vCPUs, summing to 5.0 min.", "r²SCAN+SOC single point with band energies (20 atoms, 3×3×3 k-mesh, with a search for the band edges over many further k-points): 14 s on 16 vCPUs (AMD EPYC).", "HSE06 single point (20 atoms, 2×2×2 k-mesh): 11 s on 16 vCPUs (AMD EPYC).", "HSE06+SOC single point (20 atoms, 2×2×2 k-mesh): 43 s on 16 vCPUs (AMD EPYC).", "HSE06+SOC single point with band energies, 2 runs (20 atoms, 2×2×2 k-mesh, bands at 9 k-points): 4.4 to 4.5 min each on 32 vCPUs (Intel Xeon).", "r²SCAN single point (20 atoms, 3×3×3 k-mesh): 22 s on 4 vCPUs (Intel Xeon).", "r²SCAN single point (20 atoms, 4×4×4 k-mesh): 17 s on 16 vCPUs (Intel Xeon).", "r²SCAN single point with band energies, 2 runs (20 atoms, 54 k-points): 17 s (bands at 9 k-points) and 31 s (bands at 40 k-points) on 16 vCPUs.", "Together these used 6.7 vCPU-hours."]}}